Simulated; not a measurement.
{"formula": "Mg2In9Sn", "space_group": "P4/mmm", "property": "optical response and colour of a metal", "method": {"name": "r²SCAN", "program": "dft", "known_error": "In our tests on 21 metals, its reflectance near 633 nm missed the measured one by 4 percentage points in the median, but by 19 to 28 in copper, TiN and AuAl₂, and in an earlier test by 38 in VN."}, "notes": ["The spectrum is that of independent particles, without local fields or spin–orbit coupling. The free electrons' damping isn't calculated, but taken as 0.1 eV. The transitions between bands are smeared by 0.1 eV, and their lifetimes, which would smooth peaks and dips, are left out.", "A reflectance is a flat surface's at normal incidence, and the colour is that of its mirror reflection in daylight. They and ε are means over polarisations. The film is free-standing and has that mean ε, and the sunlight is AM1.5G. The sphere is far smaller than the wavelength, and a value for a range is a mean over photon energy.", "The lowest plasmon is taken as the first energy at which ε₁ rises through zero with an ε₂ under 2, or under 5 if that zero is sharp. The strongest peak of energy loss can lie far higher. Over 8 eV ε₁ often grazes zero, so the plasmon can be many eV wide, and another zero could have counted. Its energy hasn't been tested against measurement."], "structure": {"cell": {"a": 4.574, "c": 14.393}, "sites": [["Mg", "2g", 0, 0, 0.3388], ["In", "1c", 0.5, 0.5, 0], ["In", "2e", 0, 0.5, 0.5], ["In", "2h", 0.5, 0.5, 0.3384], ["In", "4i", 0, 0.5, 0.1751], ["Sn", "1a", 0, 0, 0]], "relaxed_in": "r²SCAN", "starting_structure": "a calculated one from the Alexandria database"}, "values": {"unscreened_plasma_energy_of_free_electrons_eV": 7.29, "least_unscreened_plasma_energy_over_polarisations_eV": 6.91, "polarisation_of_plasmon_and_onset": "none, as they are those of the mean ε", "lowest_plasmon_eV": 11.41, "interband_onset_eV": null, "reflectance_percent": {"450 nm": 91, "550 nm": 91, "633 nm": 91, "650 nm": 90}, "permittivity_at_633_nm": {"ε1": -44, "ε2": 16}, "interband_ε2": {"0.5 eV": 251, "0.75 eV": 130, "1 eV": 92, "1.25 eV": 55, "1.5 eV": 34, "2 eV": 14, "3 eV": 4.2, "5 eV": 0.94}, "plasmonic_quality_−ε1/ε2_at_633_nm": 2.7, "colour_CIELAB": {"L*": 96, "a*": 0, "b*": 0, "C*": 0}, "sunlight_absorbed_by_an_opaque_piece_percent": 10, "daylight_through_a_10_nm_film_percent": 14, "width_of_hyperbolic_range_eV": 0.0, "absorption_of_a_small_sphere_in_water_um2_per_um3": {"400 to 700 nm": 3.4, "700 to 1350 nm": 0.86}, "mean_interband_ε2_from_800_to_2500_nm": 98}, "ground_state": {"method": "r²SCAN", "program": "dft", "energy_above_hull_meV_per_atom": 59, "magnetic_order": "none"}, "notes_on_the_results": {"notes": ["The free electrons' plasma energy is 7.29 eV (7.5 across c and 6.9 along c). With the transitions between bands, the lowest plasmon lies at 11.41 eV, where the mean ε₁ rises through zero and ε₂, with the free electrons' part, is 0.08.", "The mean ε₂ of the transitions between bands is already over 1 at 0.3 eV, the lowest energy that is looked at, so no onset is given. A clear window, in which it stays under 1 just above the plasmon, is looked for only where the plasmon lies under 5 eV.", "At 633 nm, depending on the polarisation, it reflects 90% across c and 92% along c, a contrast of 3 points by the unrounded values.", "The absorption of a small sphere of it in water has no strong, clear peak between 0.5 and 5 eV, but rises to 72 μm² per μm³ by 5 eV. The sphere's plasmon needs ε₁ near −3.5 and a small ε₂."]}, "run_times": {"this_property": ["r²SCAN single point with independent-particle optics (12 atoms, 196 k-points, 98-point k-mesh for the optics, 164 bands, k·p interpolation between the k-points): 2.4 min on 4 vCPUs (AMD EPYC)."]}}